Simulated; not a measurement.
{"formula": "LaYO2Se", "space_group": "P2_1/m", "property": "infrared spectrum", "method": {"name": "r²SCAN, from the harmonic vibrations at Γ and the Born charges", "program": "dft", "known_error": "In our tests of r²SCAN on 200 measured infrared and Raman lines of 41 crystals, half of the frequencies were within 1.6% and nine in ten within 7%, soft ones worst, but no intensity was compared with a measurement."}, "notes": ["By symmetry, the optical modes are 10Ag + 5Bg, seen in Raman spectra alone; and 4Au + 8Bu, seen in infrared spectra alone.", "Only a few kinds of bond are examined in naming a mode's motion, so it may also stretch others.", "The lines are at their harmonic, transverse frequencies. Stability away from Γ wasn't calculated. Intensities are areas, averaged over directions and for a mole of the formula as it's written. A relative one has the largest as 100, and is null where symmetry forbids the line. Brackets give the direction of the field that is absorbed. Only the main shares of the kinetic energy are given.", "The remaining notes are on the crystal's structure and ground state.", "The gap in r²SCAN is typically 20 to 30% too narrow, by our tests."], "values": {"infrared_active_lines": 12, "strongest_line_cm-1": 329, "its_intensity_km_per_mol": 1241, "total_intensity_km_per_mol": 3930, "highest_polar_longitudinal_frequency_cm-1": 558, "lines": [{"frequency_cm-1": 66, "symmetry": "Au (∥ b)", "relative_intensity": 6, "raman_active": false, "kinetic_energy": "Se 75%, Y 15%"}, {"frequency_cm-1": 69, "symmetry": "Bg", "relative_intensity": null, "raman_active": true, "kinetic_energy": "Se 98%"}, {"frequency_cm-1": 96, "symmetry": "Bu (⊥ b)", "relative_intensity": 7, "raman_active": false, "kinetic_energy": "Se 40%, Y 40%, La 17%"}, {"frequency_cm-1": 96, "symmetry": "Ag", "relative_intensity": null, "raman_active": true, "kinetic_energy": "La 62%, Se 16%, Y 16%"}, {"frequency_cm-1": 115, "symmetry": "Au (∥ b)", "relative_intensity": 0, "raman_active": false, "kinetic_energy": "Y 49%, La 46%"}, {"frequency_cm-1": 115, "symmetry": "Bg", "relative_intensity": null, "raman_active": true, "kinetic_energy": "La 73%, Y 23%"}, {"frequency_cm-1": 116, "symmetry": "Ag", "relative_intensity": null, "raman_active": true, "kinetic_energy": "Se 68%, La 22%"}, {"frequency_cm-1": 118, "symmetry": "Bu (⊥ b)", "relative_intensity": 7, "raman_active": false, "kinetic_energy": "La 43%, Se 41%"}, {"frequency_cm-1": 142, "symmetry": "Ag", "relative_intensity": null, "raman_active": true, "kinetic_energy": "Se 76%, La 18%"}, {"frequency_cm-1": 145, "symmetry": "Bg", "relative_intensity": null, "raman_active": true, "kinetic_energy": "Y 76%, La 24%"}, {"frequency_cm-1": 151, "symmetry": "Bu (⊥ b)", "relative_intensity": 15, "raman_active": false, "kinetic_energy": "Se 67%, Y 19%"}, {"frequency_cm-1": 155, "symmetry": "Ag", "relative_intensity": null, "raman_active": true, "kinetic_energy": "Se 35%, La 34%, Y 29%"}, {"frequency_cm-1": 210, "symmetry": "Ag", "relative_intensity": null, "raman_active": true, "kinetic_energy": "Y 57%, La 39%"}, {"frequency_cm-1": 220, "symmetry": "Bu (⊥ b)", "relative_intensity": 6, "raman_active": false, "kinetic_energy": "Y 44%, La 38%, O 16%"}, {"frequency_cm-1": 236, "symmetry": "Ag", "relative_intensity": null, "raman_active": true, "kinetic_energy": "Y 76%, La 22%"}, {"frequency_cm-1": 310, "symmetry": "Ag", "relative_intensity": null, "raman_active": true, "kinetic_energy": "O 96%", "motion": "stretches La–O"}, {"frequency_cm-1": 319, "symmetry": "Bu (⊥ b)", "relative_intensity": 52, "raman_active": false, "kinetic_energy": "O 78%, Y 19%", "motion": "stretches La–O"}, {"frequency_cm-1": 329, "symmetry": "Au (∥ b)", "relative_intensity": 100, "raman_active": false, "kinetic_energy": "O 87%", "motion": "stretches Y–O"}, {"frequency_cm-1": 345, "symmetry": "Ag", "relative_intensity": null, "raman_active": true, "kinetic_energy": "O 94%", "motion": "stretches La–O"}, {"frequency_cm-1": 389, "symmetry": "Bu (⊥ b)", "relative_intensity": 41, "raman_active": false, "kinetic_energy": "O 93%", "motion": "stretches Y–O"}, {"frequency_cm-1": 407, "symmetry": "Bg", "relative_intensity": null, "raman_active": true, "kinetic_energy": "O 98%", "motion": "stretches La–O"}, {"frequency_cm-1": 411, "symmetry": "Au (∥ b)", "relative_intensity": 7, "raman_active": false, "kinetic_energy": "O 98%", "motion": "stretches La–O"}, {"frequency_cm-1": 437, "symmetry": "Bu (⊥ b)", "relative_intensity": 61, "raman_active": false, "kinetic_energy": "O 90%", "motion": "stretches La–O"}, {"frequency_cm-1": 472, "symmetry": "Ag", "relative_intensity": null, "raman_active": true, "kinetic_energy": "O 98%", "motion": "stretches Y–O"}, {"frequency_cm-1": 488, "symmetry": "Bg", "relative_intensity": null, "raman_active": true, "kinetic_energy": "O 100%", "motion": "stretches Y–O"}, {"frequency_cm-1": 490, "symmetry": "Ag", "relative_intensity": null, "raman_active": true, "kinetic_energy": "O 97%", "motion": "stretches Y–O and La–O"}, {"frequency_cm-1": 501, "symmetry": "Bu (⊥ b)", "relative_intensity": 14, "raman_active": false, "kinetic_energy": "O 95%", "motion": "stretches Y–O"}]}, "structure": {"cell": {"a": 6.674, "b": 4.107, "c": 7.815, "beta": 108.38}, "sites": [["La", "2e", 0.1919, 0.25, 0.4282], ["Y", "2e", 0.1709, 0.25, 0.9204], ["O", "2e", 0.9855, 0.25, 0.6299], ["O", "2e", 0.9853, 0.25, 0.1117], ["Se", "2e", 0.549, 0.25, 0.2466]], "relaxed_in": "r²SCAN", "starting_structure": "a calculated one from the Alexandria database"}, "ground_state": {"method": "r²SCAN", "program": "dft", "energy_above_hull_meV_per_atom": 16, "magnetic_order": "none"}, "notes_on_the_results": {"notes": ["The Born charges, as means over directions and each element's atoms, are 4.10 for La, 3.83 for Y, −2.79 for O and −2.34 for Se."]}, "run_times": {"this_property": ["r²SCAN DFPT Γ-point phonons, permittivity and Born charges with their ground state (10 atoms, 50 k-points, further k-points of its own for the field's response): 61 s on 16 vCPUs (Intel Xeon)."]}}